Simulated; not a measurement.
{"material": "amorphous SiO₂/largely crystalline HfO₂ with an oxide layer of 75% Al and 25% Nb", "family": "dipole layers between amorphous silica and largely crystalline hafnia", "design": {"dopant": "Nb", "codopant": "Al", "share": 75}, "added_cations_1e14_per_cm2": {"Al": 5.44, "Nb": 1.81}, "method": "Learned potentials made this structure. NEP89 quenched the two films, and PET-MAD relaxed them, and then, with every mass set to 25 u, melted the middle of the stack at 5000 K, held it at 3200 K for 4.5 ps, cooled it to 1400 K in 9 ps and then to 100 K, and relaxed it. r²SCAN at 500 eV (PAW, Γ point, dipole correction) then relaxed it for up to 12 steps, towards 0.12 eV/Å. Atoms tagged 0 stayed where the potentials put them, and those tagged 2 moved as one body. The undoped stacks' and crystalline oxides' values were calculated beforehand in the DFT code, with the same PAW files. A threshold shift is the vacuum step of a blank, which is the same stack with a layer of HfO₂, less this stack's.", "check_against_measurements": "This method missed its check: for six elements, differences between mean shifts were 0.32 V off, where 0.25 was allowed and predicting no change gives 0.44. That supports a large change's direction, and not its size. The other quantities are unchecked. Measured with Al alone, in other stacks: +40 mV for each 10¹⁴/cm² (Suarez-Segovia et al., IEEE Electron Device Letters), and +0.12 V for 0.56 nm of its oxide (Zheng et al., IEEE Transactions on Electron Devices, 2022). No measured shift was compared for Nb.", "limits": "There is no silicon channel, gate metal or fixed charge, and the layer was put at the interface by hand. The potentials have no explicit long-range electrostatics. PET-MAD's energies favour large dipoles more than r²SCAN's do, so it probably exaggerates differences between layers. The slab's free faces can set its gap. The melt's height is fixed by an assumed volume for each oxide, which the added thickness mostly repeats.", "note": "This is one small glass. Its step scatters from glass to glass by 0.6 to 1.2 V, depending on the layer, so only the mean of many is a prediction. A state's shares are as the DFT code divides it among the atoms, and another division would give other shares.", "zero_of_the_shifts": "The blank only adds HfO₂ to HfO₂, which should shift nothing, yet its vacuum step lies 0.26 ± 0.05 V from that of the stack with no layer, for an unknown cause. So the zero of these shifts is unsure by about that much, and those from the blank were mostly more negative than the measured ones.", "threshold_shift_of_all_cells_V": {"mean": 0.291, "standard_error": 0.074, "cells": 128, "mean_from_the_stack_with_no_layer": 0.556}, "r2SCAN": {"vacuum_step_hafnia_less_silica_eV": -0.428, "slab_gap_eV": 3.721, "highest_filled_state_shares": {"O": 0.93, "Si": 0.01, "Hf": 0.04, "Al": 0.01, "Nb": 0.0}, "lowest_empty_state_shares": {"O": 0.33, "Si": 0.0, "Hf": 0.11, "Al": 0.0, "Nb": 0.56}, "threshold_shift_V": -1.195, "largest_force_left_eV_per_angstrom": 0.103, "dopants": {"Al": {"effective_coordination_number": 4.0, "oxygen_bond_angstrom": 1.779, "share_of_its_oxygens_on_Si": 0.35, "share_of_its_oxygens_on_Hf": 0.7}, "Nb": {"effective_coordination_number": 4.65, "oxygen_bond_angstrom": 1.924, "share_of_its_oxygens_on_Si": 0.0, "share_of_its_oxygens_on_Hf": 0.9}}, "Si_O_Si_bridges": 43, "oxygens_on_one_Si": 10, "O_O_bonds": 0}, "structure_from_the_learned_potentials": {"cell_angstrom": [10.5, 10.5, 29.0], "elements": "O Si O Si O O O Si Si Si Si O O O O O O O Si O O O O O O O O Si Si O O O Si Si Si Si O O O O O Si O Si Si O O Si O O O Si Si Si O O Si O O O O O O O O O O Si Si O O Si O O O O Hf O Hf O Hf O O O O O O O Hf O O O O Hf O Hf Hf Hf Hf Hf O O O O O O O O Hf Hf O O O O O O O O Hf Hf O O Hf O Hf O O Hf O Hf O Hf O O Hf O Hf O Hf Hf O Hf O O O O Al Al O O O O Al O Al Al O O O O Nb O Al O Nb O", "tags": "1110001101110111100011001101110100101100111100011110000000010000010000011221121111111212211212212211222212111121112221121222222221121121221211221111111111111111111111", "positions_angstrom": [[9.953, 7.03, 12.061], [3.907, 3.861, 16.141], [5.789, 4.084, 11.735], [8.991, 2.382, 6.488], [5.299, 9.043, 7.387], [9.316, 6.219, 5.402], [4.028, 1.288, 13.101], [7.484, 10.268, 11.489], [4.609, 7.704, 7.97], [1.785, 4.63, 11.549], [5.137, 3.459, 10.382], [2.159, 0.891, 10.955], [9.418, 9.768, 7.749], [6.802, 0.424, 12.782], [7.039, 5.479, 9.857], [3.919, 8.46, 11.983], [4.451, 4.83, 9.75], [3.86, 3.095, 8.275], [1.38, 1.75, 6.847], [6.755, 5.609, 5.394], [2.269, 6.102, 11.965], [4.664, 7.715, 9.576], [10.026, 8.776, 5.401], [5.055, 3.831, 6.135], [4.009, 5.52, 15.962], [8.028, 0.965, 10.464], [8.08, 2.36, 7.842], [5.194, 8.077, 11.082], [9.586, 5.543, 11.554], [0.202, 4.442, 11.822], [10.437, 7.407, 7.599], [6.319, 2.781, 9.542], [5.292, 5.45, 6.068], [2.692, 6.386, 6.419], [2.927, 1.268, 9.557], [8.342, 5.941, 9.028], [5.918, 6.786, 11.816], [9.614, 5.586, 9.918], [0.071, 2.704, 6.76], [8.96, 0.892, 5.783], [1.985, 4.299, 9.936], [2.713, 1.72, 12.292], [8.128, 5.205, 12.181], [10.143, 8.552, 11.576], [9.948, 10.167, 6.251], [8.339, 5.241, 7.587], [8.464, 3.611, 5.569], [7.359, 1.631, 9.12], [8.834, 9.433, 11.88], [0.931, 9.022, 12.528], [6.09, 4.317, 18.081], [4.161, 2.634, 6.753], [5.199, 0.071, 7.902], [8.218, 5.172, 5.968], [0.951, 0.298, 6.248], [2.693, 2.35, 6.081], [10.4, 7.28, 5.969], [2.547, 5.174, 7.512], [3.906, 0.121, 8.88], [10.423, 8.653, 9.974], [8.208, 7.57, 8.868], [5.4, 6.366, 7.435], [3.919, 6.022, 5.384], [6.625, 0.3, 8.609], [1.715, 1.569, 8.41], [3.972, 2.285, 10.537], [4.995, 1.237, 6.776], [9.597, 8.398, 8.599], [3.162, 4.442, 8.84], [3.12, 7.67, 7.313], [1.366, 6.71, 5.567], [6.692, 5.424, 11.445], [0.577, 0.847, 18.174], [1.857, 9.68, 23.611], [1.858, 6.182, 23.616], [8.285, 9.817, 19.624], [4.662, 4.542, 19.395], [1.856, 2.68, 23.612], [6.949, 9.61, 18.114], [10.363, 6.185, 19.92], [4.397, 0.877, 19.495], [0.276, 9.68, 20.032], [0.238, 2.656, 20.01], [5.518, 6.29, 20.0], [5.835, 0.879, 17.999], [4.262, 4.432, 21.602], [5.531, 9.57, 19.911], [9.512, 4.438, 21.601], [3.008, 7.931, 23.187], [3.019, 9.619, 19.108], [7.82, 8.885, 16.389], [9.516, 7.93, 21.602], [0.181, 2.199, 15.69], [3.005, 0.93, 23.184], [6.783, 0.933, 21.798], [1.13, 7.742, 15.954], [0.422, 9.68, 22.082], [5.673, 6.182, 22.086], [4.265, 7.908, 19.331], [9.598, 8.013, 19.487], [9.509, 0.937, 21.599], [1.537, 4.432, 21.797], [9.549, 9.684, 23.55], [9.547, 2.684, 23.552], [7.892, 7.612, 18.524], [9.55, 6.182, 23.558], [8.258, 2.73, 19.106], [8.795, 5.374, 17.674], [5.548, 0.65, 14.236], [9.514, 4.366, 19.316], [6.787, 4.433, 21.796], [2.946, 7.662, 17.024], [9.62, 6.768, 15.616], [5.352, 8.253, 17.635], [4.259, 0.932, 21.602], [7.11, 6.182, 23.615], [4.3, 9.683, 23.56], [5.036, 9.402, 14.943], [6.778, 2.662, 17.304], [8.254, 0.932, 23.184], [1.227, 5.772, 16.656], [4.3, 6.179, 23.555], [8.259, 7.931, 23.186], [1.542, 7.931, 21.796], [3.005, 4.43, 23.186], [7.106, 2.684, 23.613], [6.79, 7.93, 21.798], [5.669, 2.683, 22.086], [7.108, 9.68, 23.612], [9.368, 1.017, 19.417], [8.49, 0.689, 17.49], [5.67, 9.681, 22.087], [5.303, 2.659, 20.013], [8.423, 3.208, 16.156], [0.42, 2.682, 22.083], [7.057, 1.268, 15.426], [8.257, 4.432, 23.185], [1.534, 0.931, 21.795], [10.129, 4.58, 16.138], [0.422, 6.183, 22.086], [2.868, 1.912, 18.996], [4.56, 7.633, 15.721], [4.264, 7.937, 21.605], [4.296, 2.681, 23.554], [1.454, 1.351, 13.394], [6.45, 6.648, 15.673], [1.342, 9.793, 18.61], [2.548, 7.673, 12.716], [5.209, 2.928, 15.981], [2.757, 3.174, 15.291], [2.698, 7.574, 14.468], [0.428, 8.413, 17.881], [2.785, 5.816, 17.402], [2.435, 3.367, 12.398], [1.296, 2.892, 14.426], [0.59, 10.331, 13.827], [3.207, 6.146, 19.092], [6.348, 9.233, 10.922], [3.346, 4.059, 17.724], [0.344, 4.342, 14.365], [9.004, 1.301, 15.704], [0.357, 3.754, 17.899], [1.317, 2.424, 18.546], [0.955, 9.573, 15.321], [7.987, 7.043, 16.597], [9.438, 0.379, 14.16]]}, "structure_after_r2SCAN": {"cell_angstrom": [10.5, 10.5, 29.0], "elements": "O Si O Si O O O Si Si Si Si O O O O O O O Si O O O O O O O O Si Si O O O Si Si Si Si O O O O O Si O Si Si O O Si O O O Si Si Si O O Si O O O O O O O O O O Si Si O O Si O O O O Hf O Hf O Hf O O O O O O O Hf O O O O Hf O Hf Hf Hf Hf Hf O O O O O O O O Hf Hf O O O O O O O O Hf Hf O O Hf O Hf O O Hf O Hf O Hf O O Hf O Hf O Hf Hf O Hf O O O O Al Al O O O O Al O Al Al O O O O Nb O Al O Nb O", "tags": "1110001101110111100011001101110100101100111100011110000000010000010000011221121111111212211212212211222212111121112221121222222221121121221211221111111111111111111111", "positions_angstrom": [[9.985, 7.031, 12.05], [4.19, 3.881, 15.954], [5.794, 4.111, 11.738], [8.991, 2.382, 6.488], [5.299, 9.043, 7.387], [9.316, 6.219, 5.402], [4.229, 1.383, 12.987], [7.534, 10.302, 11.506], [4.609, 7.704, 7.97], [1.785, 4.641, 11.53], [5.151, 3.48, 10.389], [2.208, 0.869, 10.93], [9.418, 9.768, 7.749], [6.899, 0.51, 12.784], [7.044, 5.466, 9.855], [3.944, 8.496, 11.915], [4.454, 4.834, 9.74], [3.86, 3.095, 8.275], [1.38, 1.75, 6.847], [6.755, 5.609, 5.394], [2.276, 6.121, 11.892], [4.716, 7.722, 9.566], [10.026, 8.776, 5.401], [5.055, 3.831, 6.135], [4.285, 5.543, 15.769], [8.078, 0.972, 10.442], [8.08, 2.36, 7.842], [5.243, 8.118, 11.064], [9.607, 5.549, 11.542], [0.201, 4.42, 11.767], [10.437, 7.407, 7.599], [6.309, 2.759, 9.555], [5.292, 5.45, 6.068], [2.692, 6.386, 6.419], [2.926, 1.262, 9.532], [8.342, 5.941, 9.028], [5.959, 6.822, 11.803], [9.621, 5.604, 9.906], [0.071, 2.704, 6.76], [8.96, 0.892, 5.783], [1.984, 4.285, 9.921], [2.888, 1.75, 12.19], [8.148, 5.223, 12.173], [10.176, 8.552, 11.564], [9.948, 10.167, 6.251], [8.339, 5.241, 7.587], [8.464, 3.611, 5.569], [7.37, 1.624, 9.125], [8.86, 9.417, 11.86], [1.008, 9.007, 12.46], [6.344, 4.328, 17.85], [4.161, 2.634, 6.753], [5.199, 0.071, 7.902], [8.218, 5.172, 5.968], [0.951, 0.298, 6.248], [2.693, 2.35, 6.081], [10.4, 7.28, 5.969], [2.547, 5.174, 7.512], [3.906, 0.121, 8.88], [10.443, 8.642, 9.957], [8.208, 7.57, 8.868], [5.4, 6.366, 7.435], [3.919, 6.022, 5.384], [6.625, 0.3, 8.609], [1.715, 1.569, 8.41], [3.954, 2.31, 10.548], [4.995, 1.237, 6.776], [9.597, 8.398, 8.599], [3.162, 4.442, 8.84], [3.12, 7.67, 7.313], [1.366, 6.71, 5.567], [6.71, 5.444, 11.448], [0.813, 0.851, 17.993], [2.119, 9.695, 23.438], [2.12, 6.197, 23.443], [8.554, 9.825, 19.464], [4.954, 4.558, 19.205], [2.118, 2.695, 23.439], [7.214, 9.625, 17.96], [10.627, 6.204, 19.754], [4.647, 0.887, 19.318], [0.537, 9.711, 19.866], [0.507, 2.663, 19.838], [5.799, 6.302, 19.816], [6.068, 0.876, 17.812], [4.524, 4.448, 21.429], [5.797, 9.582, 19.736], [9.774, 4.453, 21.428], [3.27, 7.946, 23.014], [3.279, 9.636, 18.952], [8.109, 8.921, 16.237], [9.778, 7.945, 21.43], [0.433, 2.28, 15.535], [3.266, 0.946, 23.011], [7.045, 0.948, 21.626], [1.336, 7.76, 15.846], [0.684, 9.695, 21.909], [5.935, 6.197, 21.913], [4.521, 7.911, 19.16], [9.856, 8.029, 19.324], [9.771, 0.952, 21.426], [1.799, 4.448, 21.624], [9.81, 9.699, 23.377], [9.808, 2.7, 23.379], [8.158, 7.632, 18.346], [9.812, 6.197, 23.385], [8.521, 2.765, 18.955], [9.063, 5.4, 17.507], [5.681, 0.836, 14.266], [9.792, 4.391, 19.154], [7.049, 4.449, 21.623], [3.213, 7.68, 16.892], [9.871, 6.81, 15.451], [5.62, 8.263, 17.47], [4.52, 0.947, 21.429], [7.371, 6.197, 23.442], [4.561, 9.698, 23.387], [5.174, 9.557, 14.903], [7.064, 2.644, 17.169], [8.516, 0.948, 23.011], [1.483, 5.801, 16.528], [4.561, 6.195, 23.382], [8.52, 7.946, 23.013], [1.804, 7.947, 21.623], [3.267, 4.445, 23.013], [7.368, 2.699, 23.44], [7.051, 7.946, 21.625], [5.931, 2.698, 21.913], [7.37, 9.696, 23.44], [9.624, 1.03, 19.264], [8.715, 0.743, 17.367], [5.932, 9.696, 21.914], [5.575, 2.666, 19.825], [8.682, 3.22, 16.003], [0.681, 2.698, 21.91], [7.345, 1.286, 15.325], [8.518, 4.448, 23.012], [1.795, 0.946, 21.622], [10.397, 4.589, 15.998], [0.683, 6.198, 21.913], [3.13, 1.918, 18.775], [4.808, 7.706, 15.586], [4.526, 7.953, 21.432], [4.558, 2.697, 23.381], [1.7, 1.339, 13.34], [6.692, 6.74, 15.461], [1.606, 9.821, 18.458], [2.592, 7.686, 12.637], [5.454, 2.864, 15.762], [3.018, 3.201, 15.135], [2.845, 7.611, 14.364], [0.701, 8.426, 17.756], [3.064, 5.832, 17.226], [2.474, 3.389, 12.368], [1.561, 2.956, 14.258], [0.788, 10.366, 13.738], [3.485, 6.144, 18.924], [6.38, 9.283, 10.934], [3.653, 4.082, 17.539], [0.639, 4.435, 14.227], [9.275, 1.327, 15.565], [0.638, 3.771, 17.744], [1.565, 2.415, 18.368], [1.079, 9.612, 15.246], [8.233, 7.072, 16.418], [9.653, 0.482, 13.969]]}, "run_times": ["melt and quench of 2 cells with the learned potential PET-MAD, 64 runs (166 atoms): 2,433 to 7,485 s each on 4 vCPUs (AMD EPYC, Intel Xeon).", "r²SCAN relaxation, 128 runs (166 atoms): 93 to 1,123 s each on 16 vCPUs (AMD EPYC, Intel Xeon).", "HSE06 single point, 4 runs (166 atoms): 483 to 681 s each on 16 vCPUs (AMD EPYC)."]}